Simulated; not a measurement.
{"formula": "NiCu4Zn4", "space_group": "I4/mmm", "property": "optical response and colour of a metal", "method": {"name": "r²SCAN", "program": "dft", "known_error": "In our tests on 21 metals, its reflectance near 633 nm missed the measured one by 4 percentage points in the median, but by 19 to 28 in copper, TiN and AuAl₂, and in an earlier test by 38 in VN."}, "notes": ["The spectrum is that of independent particles, without local fields or spin–orbit coupling. The free electrons' damping isn't calculated, but taken as 0.1 eV. The transitions between bands are smeared by 0.1 eV, and their lifetimes, which would smooth peaks and dips, are left out.", "A reflectance is a flat surface's at normal incidence, and the colour is that of its mirror reflection in daylight. They and ε are means over polarisations. The film is free-standing and has that mean ε, and the sunlight is AM1.5G. The sphere is far smaller than the wavelength, and a value for a range is a mean over photon energy.", "r²SCAN puts the filled d bands of Cu too high, so any transitions from them begin too low, in a true metal by some tenths of an eV.", "The lowest plasmon is taken as the first energy at which ε₁ rises through zero with an ε₂ under 2, or under 5 if that zero is sharp. The strongest peak of energy loss can lie far higher. Over 8 eV ε₁ often grazes zero, so the plasmon can be many eV wide, and another zero could have counted. Its energy hasn't been tested against measurement."], "values": {"unscreened_plasma_energy_of_free_electrons_eV": 8.12, "least_unscreened_plasma_energy_over_polarisations_eV": 7.94, "polarisation_of_plasmon_and_onset": "none, as they are those of the mean ε", "lowest_plasmon_eV": 12.56, "interband_onset_eV": null, "reflectance_percent": {"450 nm": 52, "550 nm": 68, "633 nm": 73, "650 nm": 73}, "permittivity_at_633_nm": {"ε1": -14, "ε2": 13}, "interband_ε2": {"0.5 eV": 38, "0.75 eV": 13, "1 eV": 6.0, "1.25 eV": 7.1, "1.5 eV": 11, "2 eV": 12, "3 eV": 11, "5 eV": 6.2}, "plasmonic_quality_−ε1/ε2_at_633_nm": 1.1, "colour_CIELAB": {"L*": 85, "a*": 2, "b*": 13, "C*": 14}, "sunlight_absorbed_by_an_opaque_piece_percent": 24, "daylight_through_a_10_nm_film_percent": 35, "width_of_hyperbolic_range_eV": 0.0, "absorption_of_a_small_sphere_in_water_um2_per_um3": {"400 to 700 nm": 22, "700 to 1350 nm": 3.1}, "mean_interband_ε2_from_800_to_2500_nm": 12}, "structure": {"cell": {"a": 7.814, "c": 3.582}, "sites": [["Ni", "2a", 0, 0, 0], ["Cu", "8i", 0.3349, 0, 0], ["Zn", "8h", 0.3353, 0.3353, 0]], "relaxed_in": "r²SCAN", "starting_structure": "a calculated one from the Alexandria database"}, "ground_state": {"method": "r²SCAN", "program": "dft", "energy_above_hull_meV_per_atom": 30, "magnetic_order": "none"}, "notes_on_the_results": {"notes": ["The free electrons' plasma energy is 8.12 eV (7.9 across c and 8.5 along c). With the transitions between bands, the lowest plasmon lies at 12.56 eV, where the mean ε₁ rises through zero and ε₂, with the free electrons' part, is 1.4.", "Up to 8 eV, the mean ε₂ of the transitions between bands has local peaks of 13 at 1.8 eV and 11 at 3.0 eV. It is already over 1 at 0.3 eV, the lowest energy that is looked at, so no onset is given. A clear window, in which it stays under 1 just above the plasmon, is looked for only where the plasmon lies under 5 eV.", "At 633 nm, depending on the polarisation, it reflects 69% across c and 79% along c, a contrast of 9 points by the unrounded values.", "The absorption of a small sphere of it in water has no strong, clear peak between 0.5 and 5 eV, but rises to 86 μm² per μm³ by 5 eV. The sphere's plasmon needs ε₁ near −3.5 and a small ε₂."]}, "run_times": {"this_property": ["r²SCAN single point with independent-particle optics (9 atoms, 648 k-points, 115 bands, k·p interpolation between the k-points): 51 s on 4 vCPUs (AMD EPYC)."]}}